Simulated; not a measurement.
{"formula": "ZnC2H6", "space_group": "P2_1/c", "property": "band gap", "method": {"name": "HSE06, without phonons or spin–orbit coupling, but for the values that name the coupling", "program": "dft", "known_error": "In our tests on crystals of molecules or rare-gas atoms, HSE06's gap was 2 to 4.6 eV narrower than our G₀W₀'s and 3.8 narrower than one measured band gap, though 0.3 above one edge of absorption."}, "notes": ["HSE06's band edges were sought on its k-mesh, at points where the ground state's bands lie at or near their edges, and where its own levels pointed to a narrower gap. So a place that symmetry doesn't fix is usually taken from those bands, and is only rough.", "Coordinates of k are in the reciprocal axes of the conventional cell."], "values": {"band_gap_eV": 5.48, "gap_type": "indirect", "valence_top_at": "near k = (0.01, 0, −0.39)", "conduction_bottom_at": "near k = (0.5, 0.25, −1)", "least_direct_gap_eV": 5.67, "least_direct_gap_at": "near k = (0.49, 0.21, −0.99)", "band_gap_with_spin_orbit_eV": 5.48}, "structure": {"cell": {"a": 3.822, "b": 6.676, "c": 7.662, "beta": 122.2}, "sites": [["Zn", "2a", 0, 0, 0], ["C", "4e", 0.1254, 0.1962, 0.2103], ["H", "4e", 0.1408, 0.713, 0.2736], ["H", "4e", 0.1916, 0.1576, 0.6696], ["H", "4e", 0.3898, 0.1496, 0.3598]], "relaxed_in": "r²SCAN+rVV10", "starting_structure": "a calculated one from the Materials Project"}, "ground_state": {"method": "r²SCAN+rVV10", "program": "dft", "energy_above_hull_meV_per_atom": 156, "band_gap_eV": 4.64, "magnetic_order": "none"}, "notes_on_the_results": {"notes": ["Spin–orbit coupling doesn't change the gap in r²SCAN on this structure, and so is taken not to change HSE06's."]}, "run_times": {"this_property": ["HSE06 single point with band energies (18 atoms, 45 k-points, bands at 11 k-points): 14 s on 16 vCPUs (Intel Xeon).", "r²SCAN single point (18 atoms, 54 k-points): 3 s on 4 vCPUs (Intel Xeon).", "r²SCAN single point (18 atoms, 224 k-points): 9 s on 16 vCPUs (Intel Xeon).", "r²SCAN single point with band energies (18 atoms, 54 k-points, bands at 127 k-points): 7 s on 16 vCPUs (Intel Xeon).", "r²SCAN single point with band energies, 2 runs (18 atoms, 54 k-points): 7 s (bands at 15 k-points) and 9 s (bands at 49 k-points) on 4 vCPUs (Intel Xeon).", "r²SCAN+SOC single point with band energies (18 atoms, 54 k-points, with a search for the band edges over many further k-points): 6 s on 16 vCPUs (Intel Xeon).", "Together these used 11 vCPU-minutes.", "Of these, the runs added for a study of the band edges with spin–orbit coupling (methods run: r²SCAN, r²SCAN+SOC) used 7.1 vCPU-minutes.", "A calculation may also rest on runs that weren't added for it."]}}